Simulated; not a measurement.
{"material": "amorphous SiO₂/largely crystalline HfO₂ with an oxide layer of 75% Tl and 25% Al", "family": "dipole layers between amorphous silica and largely crystalline hafnia", "design": {"dopant": "Al", "codopant": "Tl", "share": 75}, "added_cations_1e14_per_cm2": {"Al": 1.81, "Tl": 5.44}, "method": "Learned potentials made this structure. NEP89 quenched the two films, and PET-MAD relaxed them, and then, with every mass set to 25 u, melted the middle of the stack at 5000 K, held it at 3200 K for 4.5 ps, cooled it to 1400 K in 9 ps and then to 100 K, and relaxed it. r²SCAN at 500 eV (PAW, Γ point, dipole correction) then relaxed it for up to 12 steps, towards 0.12 eV/Å. Atoms tagged 0 stayed where the potentials put them, and those tagged 2 moved as one body. The undoped stacks' and crystalline oxides' values were calculated beforehand in the DFT code, with the same PAW files. A threshold shift is the vacuum step of a blank, which is the same stack with a layer of HfO₂, less this stack's.", "check_against_measurements": "This method missed its check: for six elements, differences between mean shifts were 0.32 V off, where 0.25 was allowed and predicting no change gives 0.44. That supports a large change's direction, and not its size. The other quantities are unchecked. Measured with Al alone, in other stacks: +40 mV for each 10¹⁴/cm² (Suarez-Segovia et al., IEEE Electron Device Letters), and +0.12 V for 0.56 nm of its oxide (Zheng et al., IEEE Transactions on Electron Devices, 2022). No measured shift was compared for Tl.", "limits": "There is no silicon channel, gate metal or fixed charge, and the layer was put at the interface by hand. The potentials have no explicit long-range electrostatics. PET-MAD's energies favour large dipoles more than r²SCAN's do, so it probably exaggerates differences between layers. The slab's free faces can set its gap. The melt's height is fixed by an assumed volume for each oxide, which the added thickness mostly repeats.", "note": "This is one small glass. Its step scatters from glass to glass by 0.6 to 1.2 V, depending on the layer, so only the mean of many is a prediction. A state's shares are as the DFT code divides it among the atoms, and another division would give other shares.", "zero_of_the_shifts": "The blank only adds HfO₂ to HfO₂, which should shift nothing, yet its vacuum step lies 0.26 ± 0.05 V from that of the stack with no layer, for an unknown cause. So the zero of these shifts is unsure by about that much, and those from the blank were mostly more negative than the measured ones.", "threshold_shift_of_all_cells_V": {"mean": -1.077, "standard_error": 0.091, "cells": 123, "mean_from_the_stack_with_no_layer": -0.815}, "r2SCAN": {"vacuum_step_hafnia_less_silica_eV": -0.69, "slab_gap_eV": 3.546, "highest_filled_state_shares": {"O": 0.5, "Si": 0.02, "Hf": 0.02, "Tl": 0.46, "Al": 0.0}, "lowest_empty_state_shares": {"O": 0.4, "Si": 0.07, "Hf": 0.03, "Tl": 0.5, "Al": 0.0}, "threshold_shift_V": -0.928, "largest_force_left_eV_per_angstrom": 0.097, "dopants": {"Al": {"effective_coordination_number": 4.47, "oxygen_bond_angstrom": 1.817, "share_of_its_oxygens_on_Si": 0.12, "share_of_its_oxygens_on_Hf": 0.88}, "Tl": {"effective_coordination_number": 3.51, "oxygen_bond_angstrom": 2.636, "share_of_its_oxygens_on_Si": 0.7, "share_of_its_oxygens_on_Hf": 0.4}}, "Si_O_Si_bridges": 44, "oxygens_on_one_Si": 8, "O_O_bonds": 0}, "structure_from_the_learned_potentials": {"cell_angstrom": [10.5, 10.5, 29.0], "elements": "O O O O O O Si Si O Si Si O Si Si O O O Si O O O O O Si O Si O O O O O O Si O O Si Si Si O Si O O O O Si O O O Si O O Si Si Si O Si O O O Si O Si O O O Si O O O Si O O O Hf O Hf O O Hf O O O O O Hf Hf O O O O O O Hf O Hf O O O O Hf O O O O O O Hf Hf Hf Hf O O Hf O O O Hf Hf O O O Hf O O O Hf Hf Hf O Hf O O O Hf Hf O O Hf O O O O O Hf Tl O Tl Al O Tl O O Tl Tl Tl O Al O", "tags": "01001011010111000000111110000110010111011001010100001110001000111111111121122112221212221211211211112221111212112222212221212222212112111211211111111111111111", "positions_angstrom": [[6.141, 8.973, 7.392], [0.584, 2.522, 15.172], [9.391, 1.949, 9.152], [10.166, 5.298, 6.346], [1.186, 7.664, 9.842], [6.963, 2.756, 8.505], [8.328, 3.212, 9.342], [8.988, 0.322, 12.819], [1.742, 6.793, 5.574], [4.584, 8.813, 10.545], [8.683, 5.002, 6.952], [8.67, 0.31, 11.207], [7.453, 3.903, 14.607], [5.131, 10.07, 16.425], [5.403, 3.307, 6.547], [3.148, 7.397, 7.751], [1.824, 9.548, 8.075], [3.17, 6.574, 6.346], [3.683, 3.306, 8.525], [4.172, 9.455, 9.141], [3.936, 1.447, 10.522], [7.009, 2.365, 14.866], [10.294, 4.407, 10.612], [3.728, 3.018, 10.157], [5.606, 7.676, 10.031], [0.199, 6.823, 6.096], [8.494, 9.266, 6.668], [4.538, 7.1, 5.618], [6.724, 8.22, 5.097], [2.326, 3.496, 10.797], [1.664, 5.931, 11.719], [7.877, 6.436, 6.731], [0.592, 8.653, 8.662], [0.862, 3.79, 12.962], [10.077, 9.801, 9.146], [9.001, 0.416, 9.652], [2.4, 6.942, 10.708], [4.39, 0.776, 11.972], [7.638, 0.006, 8.906], [6.423, 4.12, 11.582], [3.075, 0.536, 12.819], [3.407, 5.007, 6.598], [8.854, 4.558, 8.526], [3.594, 6.001, 10.092], [5.357, 8.448, 6.035], [6.344, 5.618, 10.938], [4.016, 9.436, 6.377], [6.534, 9.273, 16.526], [8.147, 7.855, 5.886], [7.968, 3.675, 6.267], [6.979, 1.038, 6.559], [7.304, 10.127, 7.38], [10.269, 3.035, 13.892], [5.215, 6.116, 9.863], [5.551, 1.62, 12.762], [4.506, 4.257, 7.513], [0.11, 7.644, 7.498], [5.345, 5.358, 8.427], [5.193, 9.9, 11.538], [3.329, 9.028, 7.826], [9.567, 7.525, 5.118], [6.842, 2.643, 6.895], [9.026, 4.018, 14.258], [7.558, 0.124, 13.615], [3.263, 8.185, 11.306], [6.358, 1.121, 14.088], [4.979, 3.642, 10.998], [5.257, 0.465, 15.078], [7.71, 3.419, 10.85], [1.109, 4.373, 11.47], [10.099, 9.76, 13.168], [9.59, 1.81, 13.083], [10.381, 3.555, 23.901], [9.268, 6.306, 16.402], [10.314, 7.712, 19.677], [10.379, 10.246, 22.376], [5.13, 9.127, 22.089], [5.12, 5.472, 18.166], [5.146, 6.708, 19.819], [5.129, 6.405, 21.889], [5.13, 3.876, 22.079], [6.878, 3.556, 23.899], [10.243, 2.571, 20.092], [8.629, 9.131, 22.083], [7.068, 8.998, 18.476], [6.88, 4.994, 22.37], [10.382, 6.362, 23.841], [10.377, 1.112, 23.853], [1.594, 10.446, 18.193], [1.629, 9.126, 22.084], [10.339, 5.261, 20.337], [3.156, 2.462, 19.637], [1.629, 7.653, 23.473], [3.433, 10.489, 20.166], [1.404, 1.417, 19.626], [8.63, 3.88, 22.087], [8.134, 7.339, 17.933], [9.006, 4.952, 18.247], [0.776, 2.714, 17.955], [3.561, 4.12, 18.457], [5.137, 1.154, 21.892], [8.63, 6.408, 21.887], [3.377, 8.802, 23.903], [10.445, 10.492, 20.227], [1.586, 4.997, 18.621], [10.267, 8.052, 16.539], [3.323, 9.161, 18.526], [1.63, 2.406, 23.478], [8.632, 6.462, 19.775], [5.129, 7.655, 23.476], [6.945, 5.15, 20.064], [2.938, 3.859, 16.602], [10.382, 4.992, 22.37], [3.38, 6.359, 23.845], [1.634, 6.403, 21.887], [10.378, 8.803, 23.9], [3.38, 10.24, 22.375], [6.936, 4.19, 18.144], [6.879, 6.362, 23.844], [6.88, 8.804, 23.902], [8.631, 1.16, 21.892], [0.065, 9.061, 18.197], [1.632, 3.873, 22.083], [5.165, 8.276, 18.533], [3.381, 3.553, 23.9], [3.381, 4.992, 22.37], [8.629, 7.658, 23.472], [5.131, 2.408, 23.474], [3.382, 1.111, 23.844], [8.713, 1.165, 19.76], [1.626, 1.153, 21.895], [6.804, 0.182, 20.089], [7.015, 7.752, 20.145], [6.88, 10.246, 22.377], [4.966, 1.318, 19.695], [5.35, 2.988, 18.629], [3.498, 5.268, 20.254], [8.63, 2.408, 23.478], [3.354, 7.757, 20.101], [4.963, 0.338, 17.918], [6.884, 1.113, 23.852], [8.786, 10.164, 18.31], [1.851, 7.84, 18.135], [1.66, 6.593, 19.801], [6.38, 7.666, 14.329], [0.366, 5.127, 16.153], [1.778, 0.06, 14.907], [10.49, 4.027, 18.982], [3.756, 9.232, 16.45], [1.302, 0.706, 11.266], [8.481, 6.788, 14.712], [7.876, 2.526, 18.643], [0.1, 7.563, 13.72], [2.561, 6.486, 15.784], [9.114, 6.415, 10.679], [6.638, 4.305, 13.194], [1.206, 3.568, 16.44], [7.222, 4.624, 16.07]]}, "structure_after_r2SCAN": {"cell_angstrom": [10.5, 10.5, 29.0], "elements": "O O O O O O Si Si O Si Si O Si Si O O O Si O O O O O Si O Si O O O O O O Si O O Si Si Si O Si O O O O Si O O O Si O O Si Si Si O Si O O O Si O Si O O O Si O O O Si O O O Hf O Hf O O Hf O O O O O Hf Hf O O O O O O Hf O Hf O O O O Hf O O O O O O Hf Hf Hf Hf O O Hf O O O Hf Hf O O O Hf O O O Hf Hf Hf O Hf O O O Hf Hf O O Hf O O O O O Hf Tl O Tl Al O Tl O O Tl Tl Tl O Al O", "tags": "01001011010111000000111110000110010111011001010100001110001000111111111121122112221212221211211211112221111212112222212221212222212112111211211111111111111111", "positions_angstrom": [[6.141, 8.973, 7.392], [0.718, 2.334, 15.047], [9.391, 1.949, 9.152], [10.166, 5.298, 6.346], [1.197, 7.67, 9.841], [6.963, 2.756, 8.505], [8.336, 3.211, 9.333], [9.112, 0.278, 12.755], [1.742, 6.793, 5.574], [4.604, 8.808, 10.536], [8.683, 5.002, 6.952], [8.683, 0.262, 11.183], [7.565, 3.843, 14.514], [5.324, 9.811, 16.229], [5.403, 3.307, 6.547], [3.148, 7.397, 7.751], [1.824, 9.548, 8.075], [3.17, 6.574, 6.346], [3.683, 3.306, 8.525], [4.172, 9.455, 9.141], [4.048, 1.455, 10.484], [7.057, 2.341, 14.85], [10.287, 4.384, 10.648], [3.752, 3.014, 10.149], [5.621, 7.671, 10.022], [0.199, 6.823, 6.096], [8.494, 9.266, 6.668], [4.538, 7.1, 5.618], [6.724, 8.22, 5.097], [2.329, 3.46, 10.752], [1.675, 5.917, 11.68], [7.877, 6.436, 6.731], [0.592, 8.653, 8.662], [0.99, 3.779, 12.947], [10.077, 9.801, 9.146], [9.004, 0.417, 9.636], [2.416, 6.943, 10.693], [4.506, 0.793, 11.934], [7.638, 0.006, 8.906], [6.441, 4.107, 11.556], [3.202, 0.613, 12.805], [3.407, 5.007, 6.598], [8.854, 4.558, 8.526], [3.613, 6.004, 10.091], [5.357, 8.448, 6.035], [6.381, 5.605, 10.909], [4.016, 9.436, 6.377], [6.746, 9.05, 16.292], [8.147, 7.855, 5.886], [7.968, 3.675, 6.267], [6.979, 1.038, 6.559], [7.304, 10.127, 7.38], [10.414, 2.936, 13.808], [5.232, 6.112, 9.859], [5.707, 1.607, 12.695], [4.506, 4.257, 7.513], [0.11, 7.644, 7.498], [5.345, 5.358, 8.427], [5.25, 9.885, 11.513], [3.329, 9.028, 7.826], [9.567, 7.525, 5.118], [6.842, 2.643, 6.895], [9.142, 3.873, 14.187], [7.722, 0.125, 13.613], [3.282, 8.184, 11.304], [6.48, 1.081, 14.032], [4.964, 3.68, 11.019], [5.4, 0.334, 14.971], [7.71, 3.384, 10.837], [1.141, 4.351, 11.444], [10.198, 9.686, 13.07], [9.765, 1.758, 12.913], [10.614, 3.246, 23.674], [9.444, 6.018, 16.147], [10.534, 7.403, 19.461], [10.612, 9.937, 22.149], [5.362, 8.818, 21.861], [5.338, 5.166, 17.958], [5.371, 6.411, 19.598], [5.362, 6.096, 21.662], [5.363, 3.567, 21.852], [7.11, 3.247, 23.671], [10.471, 2.259, 19.899], [8.862, 8.822, 21.856], [7.291, 8.689, 18.248], [7.112, 4.685, 22.142], [10.615, 6.053, 23.614], [10.61, 0.803, 23.626], [1.838, 10.154, 17.978], [1.861, 8.817, 21.857], [10.575, 4.958, 20.115], [3.389, 2.156, 19.43], [1.861, 7.344, 23.246], [3.664, 10.183, 19.955], [1.637, 1.118, 19.417], [8.863, 3.572, 21.86], [8.312, 7.007, 17.703], [9.236, 4.634, 18.05], [0.998, 2.412, 17.756], [3.8, 3.804, 18.249], [5.37, 0.846, 21.665], [8.862, 6.099, 21.659], [3.609, 8.493, 23.676], [10.684, 10.176, 19.99], [1.815, 4.668, 18.406], [10.429, 7.789, 16.37], [3.553, 8.857, 18.317], [1.862, 2.098, 23.25], [8.87, 6.166, 19.552], [5.362, 7.346, 23.248], [7.168, 4.843, 19.852], [3.17, 3.554, 16.392], [10.614, 4.683, 22.142], [3.613, 6.05, 23.618], [1.867, 6.094, 21.66], [10.61, 8.494, 23.673], [3.612, 9.931, 22.148], [7.158, 3.911, 17.98], [7.112, 6.053, 23.617], [7.113, 8.495, 23.674], [8.863, 0.851, 21.665], [0.304, 8.775, 18.016], [1.864, 3.565, 21.856], [5.392, 7.96, 18.29], [3.614, 3.244, 23.673], [3.613, 4.683, 22.143], [8.861, 7.349, 23.244], [5.364, 2.099, 23.247], [3.615, 0.802, 23.617], [8.934, 0.852, 19.533], [1.858, 0.844, 21.668], [7.029, -0.127, 19.863], [7.247, 7.455, 19.921], [7.112, 9.937, 22.15], [5.189, 1.015, 19.497], [5.586, 2.679, 18.42], [3.723, 4.964, 20.024], [8.863, 2.099, 23.251], [3.583, 7.454, 19.88], [5.146, 0.031, 17.728], [7.117, 0.804, 23.625], [9.008, 9.849, 18.099], [2.071, 7.54, 17.924], [1.888, 6.276, 19.571], [6.823, 7.686, 13.977], [0.605, 4.917, 15.962], [2.027, 0.007, 14.898], [10.701, 3.708, 18.793], [3.971, 8.942, 16.218], [1.415, 0.562, 11.235], [8.839, 6.615, 14.406], [8.101, 2.229, 18.448], [0.512, 7.651, 13.814], [2.913, 6.167, 15.549], [9.126, 6.422, 10.921], [6.719, 4.296, 13.157], [1.422, 3.362, 16.293], [7.442, 4.619, 15.948]]}, "run_times": ["melt and quench of 2 cells with the learned potential PET-MAD, 64 runs (158 atoms): 2,006 to 5,754 s each on 4 vCPUs (AMD EPYC, Intel Xeon).", "r²SCAN relaxation, 123 runs (158 atoms): 98 to 1,261 s each on 16 vCPUs (AMD EPYC, Intel Xeon).", "HSE06 single point, 4 runs (158 atoms): 378 to 661 s each on 16 vCPUs (AMD EPYC, Intel Xeon)."]}